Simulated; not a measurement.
{"formula": "TiFeRuSi", "space_group": "F-43m", "property": "point defect", "of": {"defect": "Ge on Si's site"}, "method": {"name": "HSE06 supercell at one k-point, with the atoms held where r²SCAN left them after a search in PBEsol, and corrected for its size", "program": "VASP 6.6.1, with our DFT code for the band gap and the permittivities, and pydefect 0.10.1 for the correction"}, "notes": ["VASP then ran HSE06 on one of the defect's structures and on the perfect cell, with the atoms held. Those are the states that were stable in r²SCAN or might become so, and the hybrid hasn't tested any other charge. The valence-band top is the perfect cell's highest level, moved by r²SCAN's step from its k-point to the true top, and the gap of 1.4 eV is HSE06's by our DFT code.", "An electron that might trap itself beside it wasn't sought. Only the nearest neighbours are listed, so longer bonds may be left out.", "HSE06 may make the gap of a non-magnetic compound of Fe far too wide, as it does pyrite's by over 1 eV, so levels may lie nearer one edge or both than is given.", "The remaining notes are on the crystal's structure and ground state.", "r²SCAN puts the magnetic metals Cr, Fe and Co too low in energy beside many of their compounds, so one that has been made can seem unstable, most of all where that element is among its competing phases.", "In an intermetallic compound, boride, carbide or silicide of a transition metal, the gap in r²SCAN can be too wide as well as too narrow."], "structure": {"cell": {"a": 5.821}, "sites": [["Ti", "4a", 0, 0, 0], ["Fe", "4c", 0.25, 0.25, 0.25], ["Ru", "4d", 0.75, 0.75, 0.75], ["Si", "4b", 0.5, 0.5, 0.5]], "relaxed_in": "r²SCAN", "starting_structure": "a calculated one from the Open Quantum Materials Database"}, "values": {"host_band_gap_eV": 1.37, "stable_charges": [0], "transition_levels": []}, "ground_state": {"method": "r²SCAN", "program": "our DFT code", "energy_above_hull_meV_per_atom": 39, "magnetic_order": "none"}, "notes_on_the_results": {"notes": ["Charges from +2 to −2 were calculated, in a supercell of 64 atoms whose images lie 10.1 Å apart. There, at one mean-value k-point, away from Γ, VASP relaxed 13 defect structures with PBEsol, and then, with r²SCAN, the best at each charge that the defect held. A relaxation stops, often at its first step in the second functional, once it is predicted to gain under 4 meV more in the first or 8 meV in the second, and that gain is counted. One that runs out of steps may have up to 50 meV left. The size correction (after Kumagai and Oba) uses a static permittivity of 52.", "The defect is neutral at every Fermi level, with no level found in the gap. No positive state was found to be stable in the gap. No negative state was found to be stable in the gap.", "Counting from the valence-band top, the study from r²SCAN's energies, in the same gap, has no level in the gap.", "At a charge of 0, it has 4 Fe at 2.54 Å, 4 Ru at 2.55 Å and 6 Ti at 2.92 Å, where Si had 4 Fe at 2.52 Å, 4 Ru at 2.52 Å and 6 Ti at 2.91 Å."], "on_the_method": {"known_error": "This sort of defect wasn't checked systematically, but donors' levels deeper than 0.1 eV were 0.3 eV from measured ones on average, and anion vacancies' 0.5 eV."}}, "run_times": {"this_property": ["Our DFT code, r²SCAN single point (4 atoms, 6×6×6 k-mesh): 5 s on 4 vCPUs (AMD EPYC).", "Our DFT code, HSE06 single point with band energies (4 atoms, 7×7×7 k-mesh, bands at 2 k-points): 20 s on 16 vCPUs (AMD EPYC).", "Our DFT code, r²SCAN single point with band energies (4 atoms, 7×7×7 k-mesh, bands at 4 k-points): 5 s on 4 vCPUs (AMD EPYC).", "Our DFT code, r²SCAN DFPT Γ-point phonons, permittivity and Born charges with their ground state (4 atoms, 9×9×9 k-mesh, further k-points of its own for the field's response): 31 s on 4 vCPUs (AMD EPYC).", "pydefect, finite-size charge corrections, 11 runs: 2 to 3 s each on 4 vCPUs, summing to 28 s.", "Its runs, timed or not, include those on the perfect crystal, and the semilocal search for the defect's structures."]}}